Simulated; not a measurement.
{"formula": "MgAl", "space_group": "I4_1/a", "property": "optical response and colour of a metal", "method": {"name": "r²SCAN", "program": "dft", "known_error": "In our tests on 21 metals, its reflectance near 633 nm missed the measured one by 4 percentage points in the median, but by 19 to 28 in copper, TiN and AuAl₂, and in an earlier test by 38 in VN."}, "notes": ["The spectrum is that of independent particles, without local fields or spin–orbit coupling. The free electrons' damping isn't calculated, but taken as 0.1 eV. The transitions between bands are smeared by 0.1 eV, and their lifetimes, which would smooth peaks and dips, are left out.", "A reflectance is a flat surface's at normal incidence, and the colour is that of its mirror reflection in daylight. They and ε are means over polarisations. The film is free-standing and has that mean ε, and the sunlight is AM1.5G. The sphere is far smaller than the wavelength, and a value for a range is a mean over photon energy.", "The lowest plasmon is taken as the first energy at which ε₁ rises through zero with an ε₂ under 2, or under 5 if that zero is sharp. The strongest peak of energy loss can lie far higher. Over 8 eV ε₁ often grazes zero, so the plasmon can be many eV wide, and another zero could have counted. Its energy hasn't been tested against measurement."], "caution": "The crystal's structure or ground state is in some doubt; see the notes after the results.", "values": {"unscreened_plasma_energy_of_free_electrons_eV": 4.97, "least_unscreened_plasma_energy_over_polarisations_eV": 4.35, "polarisation_of_plasmon_and_onset": "across c", "lowest_plasmon_eV": 13.13, "interband_onset_eV": null, "reflectance_percent": {"450 nm": 81, "550 nm": 80, "633 nm": 78, "650 nm": 78}, "permittivity_at_633_nm": {"ε1": -30, "ε2": 42}, "interband_ε2": {"0.5 eV": 97, "0.75 eV": 62, "1 eV": 52, "1.25 eV": 55, "1.5 eV": 59, "2 eV": 39, "3 eV": 9.8, "5 eV": 1.7}, "plasmonic_quality_−ε1/ε2_at_633_nm": 0.72, "colour_CIELAB": {"L*": 92, "a*": -1, "b*": -1, "C*": 1}, "sunlight_absorbed_by_an_opaque_piece_percent": 24, "daylight_through_a_10_nm_film_percent": 10, "width_of_hyperbolic_range_eV": 0.0, "absorption_of_a_small_sphere_in_water_um2_per_um3": {"400 to 700 nm": 6.1, "700 to 1350 nm": 2.3}, "mean_interband_ε2_from_800_to_2500_nm": 61}, "structure": {"origin_choice": 2, "cell": {"a": 10.592, "c": 5.725}, "sites": [["Mg", "16f", 0.0724, 0.1147, 0.4037], ["Al", "16f", 0.1069, 0.0486, 0.8893]], "relaxed_in": "r²SCAN", "starting_structure": "a guess, made by putting other elements into another crystal's structure, and relaxing or resizing it with learned potentials"}, "ground_state": {"method": "r²SCAN", "program": "dft", "energy_above_hull_meV_per_atom": 40, "magnetic_order": "none"}, "notes_on_the_results": {"notes": ["The free electrons' plasma energy is 4.97 eV (5.2 across c and 4.4 along c). The plasmon is given for light polarised across c, where the crystal conducts best. With the transitions between bands, the lowest plasmon lies at 13.13 eV, where that polarisation's ε₁ rises through zero and ε₂, with the free electrons' part, is 0.06.", "For light polarised across c, the ε₂ of the transitions between bands is already over 1 at 0.3 eV, the lowest energy that is looked at, so no onset is given. A clear window, in which it stays under 1 just above the plasmon, is looked for only where the plasmon lies under 5 eV.", "At 633 nm, depending on the polarisation, it reflects 79% across c and 76% along c, a contrast of 3 points.", "The absorption of a small sphere of it in water has no strong, clear peak between 0.5 and 5 eV, but rises to 84 μm² per μm³ by 5 eV. The sphere's plasmon needs ε₁ near −3.5 and a small ε₂.", "From 0.92 eV to 1.68 eV, ε₁ is negative for one polarisation and positive for another. But to count as hyperbolic it has to be larger in size than ε₂ in both, and no such range is 0.05 eV wide. Within that stretch it comes nearest at 1.48 eV, where ε is −21 + 59i across c and 22 + 60i along c.", "The remaining notes are on the crystal's structure and ground state.", "Another structure of this formula, one from the Materials Project in space group P4/mmm, lies 16 meV per atom below the crystal."]}, "run_times": {"this_property": ["r²SCAN single point with independent-particle optics (16 atoms, 180 k-points, 90-point k-mesh for the optics, 146 bands, k·p interpolation between the k-points): 2.2 min on 4 vCPUs (Intel Xeon)."]}}